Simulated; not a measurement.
{"formula": "Tl2PbTcCl8", "space_group": "P-1", "property": "effective masses", "method": {"name": "r²SCAN+rVV10 without spin–orbit coupling or phonons, as the bare bands' conductivity masses, averaged over each edge's carriers at 300 K", "program": "The DFT code and BoltzTraP2 26.3.1"}, "notes": ["A carrier's mass is the harmonic mean over directions.", "The distance to the next band is the least at one k-point, among the states within 0.1 eV of the edge.", "Spin–orbit coupling on its heavy atoms can change the masses markedly.", "The moments are held in their order, which a real crystal may have lost at 300 K. Another order, even of nearly the same energy, can halve or double a heavy mass.", "Values are capped at 50 mₑ. A heavier mass is only rough, and the interpolation's noise can make it far too light.", "The remaining notes are on the crystal's structure and ground state.", "Without a U, the gap in r²SCAN+rVV10 of a compound with moments on an open d shell can be several times too narrow.", "r²SCAN+rVV10 can choose the wrong magnetic order, or give one to a crystal that really has none."], "caution": "Some of these results are doubtful; see the notes after them.", "structure": {"cell": {"a": 6.401, "b": 6.705, "c": 8.227, "alpha": 78.41, "beta": 75.88, "gamma": 87.32}, "sites": [["Tl", "2i", 0.4297, 0.4816, 0.2872], ["Pb", "1a", 0, 0, 0], ["Tc", "1b", 0, 0, 0.5], ["Cl", "2i", 0.1047, 0.6682, 0.593], ["Cl", "2i", 0.2411, 0.1227, 0.6377], ["Cl", "2i", 0.2745, 0.0353, 0.2415], ["Cl", "2i", 0.2347, 0.6383, 0.0024]], "relaxed_in": "r²SCAN+rVV10", "starting_structure": "a calculated one from the Alexandria database"}, "values": {"electron_mass_mₑ": 49, "electron_masses_by_direction_mₑ": {"at 5° from [101]": 21, "at 16° from [11−1]": "over 50", "at 18° from [1−1−1]": "over 50"}, "electron_density_of_states_mass_mₑ": 13, "effective_density_of_conduction_states_at_300_K_per_cm3": 1.2e+21, "distance_to_the_next_conduction_band_of_its_spin_eV": 0.12, "hole_mass_mₑ": 5.4, "hole_masses_by_direction_mₑ": {"at 11° from [1−10]": 2.4, "at 5° from c": 12, "at 20° from [110]": 17}, "hole_density_of_states_mass_mₑ": 7.7, "effective_density_of_valence_states_at_300_K_per_cm3": 5.3e+20, "distance_to_the_next_valence_band_of_its_spin_eV": 0.0}, "ground_state": {"method": "r²SCAN+rVV10", "program": "dft", "energy_above_hull_meV_per_atom": 103, "magnetic_order": "antiferromagnetic"}, "notes_on_the_results": {"notes": ["Electrons: 21.2 mₑ at 5° from [101], 100 at 16° from [11−1] and 240 at 18° from [1−1−1], with a harmonic mean of 49.3. Their density-of-states mass, with all bands and valleys, is 13.4 mₑ. At the edge's own wavevector, the next band of its spin lies 0.14 eV higher. Among the states within 0.1 eV of the edge, that vertical distance falls to about 0.12 eV.", "The magnetic cell is twice as large as the crystal's primitive cell. That folds the bands, so the next band can be the same one, brought from another wavevector.", "The remaining notes are on the crystal's structure and ground state.", "The crystal's relaxation moved far from the starting structure."], "on_the_method": {"known_error": "We have no test on magnets or on bands as narrow as its electrons' and holes', whose masses depend strongly on the functional, and whose real carriers often hop as small polarons."}}, "run_times": {"this_property": ["r²SCAN+rVV10 single point with band energies, 6 runs (24 atoms, 60 k-points, spin-polarised): from 46 s (bands at 1 k-point) to 3.0 min (bands at 320 k-points) on 16 vCPUs, summing to 12 min.", "BoltzTraP2, band interpolation and Boltzmann transport (24 atoms, 20 bands, 576 irreducible k-points): 11 s on 4 vCPUs (AMD EPYC).", "Together these used 3.2 vCPU-hours."]}}